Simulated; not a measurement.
{"formula": "AuIrTe2", "space_group": "R-3m", "property": "relaxed structure and formation energy", "method": {"name": "r²SCAN+rVV10", "program": "our DFT code"}, "notes": ["A learned potential took the relaxation's first steps, and DFT finished it. No distortion of lower symmetry was looked for, except any that an order of spins or orbitals brings, so the crystal may be unstable against one.", "The values with spin–orbit coupling rest on a further run, with no atom moved. All the others leave it out. In our tests on six compounds, our DFT code and VASP differed by 0.01 eV per atom on average in the coupling's effect on the formation energy. The states at the Fermi level that it has with the coupling are averaged over about 0.1 eV.", "The hull is built from a list of measured and predicted phases of these elements, in the same method. Most of those were relaxed by a learned potential and then loosely by DFT, which in a few left the potential's cell as it was.", "In our tests the cohesive energies of 22 transition metals missed by 0.4 eV per atom on average, and a compound carries its elements' errors in proportion.", "The formation energy is relative to fcc Au, fcc Ir and trigonal Te.", "Our list of phases has no other structure of this formula, so none was compared.", "Without spin–orbit coupling, a narrow gap in r²SCAN+rVV10 of a compound of Sb, Te, Hg or Tl can be too wide as well as too narrow.", "With spin–orbit coupling a gap in r²SCAN+rVV10 is usually too narrow, so it needn't be nearer the real one than the gap without."], "caution": "Some of these results are doubtful; see the notes after them.", "values": {"formation_energy_eV_per_atom": -0.132, "energy_above_hull_meV_per_atom": 124, "cohesive_energy_eV_per_atom": 4.24, "band_gap_eV": 0.32, "gap_is_direct": false, "least_direct_gap_eV": 1.35, "density_g_per_cm3": 9.99, "volume_Å3_per_atom": 26.78, "magnetic_order": "none", "formation_energy_with_spin_orbit_eV_per_atom": -0.1, "band_gap_with_spin_orbit_eV": 0.0, "states_at_fermi_level_with_spin_orbit_per_eV_per_atom": 0.02, "dimensions_of_bonding": 3, "is_polar": false, "nearest_neighbours_Å": {"Au–Te": 2.58, "Ir–Te": 2.65}, "neighbours": {"Au": "2 Te at 2.58 Å (180° apart)", "Ir": "6 Te at 2.65 Å [IrTe₆ octahedron, angles 82 to 98°]", "Te": "1 Au at 2.58 Å and 3 Ir at 2.65 Å"}, "shortest_distances_of_other_pairs_Å": {"Au–Au": 3.99, "Ir–Ir": 3.99}, "lowest_mixture_of_other_formulas": [{"formula": "IrTe2", "space_group": "C2/m", "share_of_atoms": 0.75, "formation_energy_eV_per_atom": -0.341, "structure_is_from": "the Materials Project"}, {"formula": "Au", "share_of_atoms": 0.25}], "energy_above_that_mixture_meV_per_atom": 124}, "structure": {"cell": {"a": 3.989, "c": 23.327}, "sites": [["Au", "3a", 0, 0, 0], ["Ir", "3b", 0, 0, 0.5], ["Te", "6c", 0, 0, 0.1105]], "relaxed_in": "r²SCAN+rVV10", "before_relaxation": {"source": "a calculated one from the Alexandria database", "space_group": "R-3m", "cell": {"a": 4.061, "c": 23.446}, "sites": [["Au", "3a", 0, 0, 0], ["Ir", "3b", 0, 0, 0.5], ["Te", "6c", 0, 0, 0.1116]]}}, "notes_on_the_results": {"notes": ["With a gap as narrow as this crystal's, r²SCAN+rVV10 can put the wrong valley lowest, as it does in Ge.", "Through its 6 Te, Ir shares edges with 6 Ir. That count leaves out Au.", "No moments survive from a start with parallel spins.", "The band gap is indirect, from the zone-boundary point k = (0, 0, 1.5) to a point near k = (0, 0.34, 0.82). The least direct gap lies at a point near k = (0.03, 0.25, 0.78). Here k is in the reciprocal axes of the conventional cell.", "With spin–orbit coupling it has no gap, as the valence and conduction bands overlap by at least 0.04 eV."], "on_the_method": {"known_error": "On compounds with a large volume per atom in our tests, it missed measured formation enthalpies by 0.06 eV per atom and volumes by 1.7% on average. Its competing phases and elements may have used any of our builds. Put on one zero, their energies agreed within 0.13 meV per atom in nine of ten, but about one magnetic run in fifty ended in another state."}}, "run_times": {"relaxation_and_ground_state": ["The learned potential PET-MAD, first guess at the structure, which DFT may not use (4 atoms): 11 s on 4 vCPUs (Intel Xeon).", "Our DFT code, r²SCAN+rVV10 single point, 4 runs (4 atoms): from 6 s (100 k-points, spin-polarised) to 7 s (432 k-points) on 4 vCPUs (AMD EPYC), summing to 26 s.", "Our DFT code, r²SCAN+rVV10 relaxation (4 atoms, 196 k-points, 6 steps): 10 s on 4 vCPUs (AMD EPYC).", "Our DFT code, r²SCAN+rVV10 single point with band energies, 4 runs (4 atoms, 256 k-points): from 7 s (bands at 46 k-points) to 10 s (bands at 152 k-points) on 4 vCPUs (AMD EPYC), summing to 31 s.", "Our DFT code, r²SCAN+rVV10+SOC single point with band energies (4 atoms, 128 k-points, bands at 12 k-points): 11 s on 4 vCPUs (AMD EPYC).", "Our DFT code, r²SCAN+rVV10+SOC single point with density of states (4 atoms, 1,350 k-points): 21 s on 16 vCPUs (AMD EPYC).", "Together these used 12 vCPU-minutes."]}}